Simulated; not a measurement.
{"formula": "Sr2CaCl6", "space_group": "P4_2/mnm", "property": "refractive index and optical absorption", "method": {"name": "r²SCAN+rVV10 by independent particles, moved to HSE06's gap, without excitons, local fields, phonons or spin–orbit coupling", "program": "dft", "known_error": "In our tests on 54 crystals with direct gaps over 1.2 eV, it missed the refractive index measured below the gap by 3% on average, while Abbe numbers were about a quarter too high, and absorption near the edge was often only half the measured."}, "notes": ["The onsets rest on HSE06's gap, which is too narrow in such halides, and leave out excitons, which lower a real edge and so take back part of that error. In our tests on five, that gap lay from 1.5 eV under the measured edge of absorption to 0.3 above it.", "The remaining notes are on the crystal's structure and ground state.", "The gap of a halide in r²SCAN+rVV10 is typically 25 to 35% too narrow, by our tests."], "structure": {"cell": {"a": 6.568, "c": 13.038}, "sites": [["Sr", "4e", 0, 0, 0.3334], ["Ca", "2a", 0, 0, 0], ["Cl", "4f", 0.2949, 0.2949, 0], ["Cl", "8j", 0.308, 0.308, 0.3407]], "relaxed_in": "r²SCAN+rVV10", "starting_structure": "a calculated one from the Alexandria database"}, "values": {"refractive_index_at_long_wavelengths": 1.62, "electronic_permittivity": 2.63, "refractive_index_at_589_nm": 1.64, "refractive_index_at_589_nm_by_polarisation": {"across c": 1.63, "along c": 1.66}, "birefringence_at_long_wavelengths": 0.024, "birefringence_at_589_nm": 0.025, "abbe_number": 47, "onset_of_direct_absorption_at_1_per_μm_eV": 7.02, "onset_above_band_gap_eV": 0.28, "onset_of_direct_absorption_at_10_per_μm_eV": 7.69, "direct_absorption_at_589_nm_per_μm": 0, "efficiency_of_an_ideal_solar_cell_0.5_μm_thick_by_direct_absorption_percent": 0.0}, "ground_state": {"method": "r²SCAN+rVV10", "program": "dft", "energy_above_hull_meV_per_atom": 60, "magnetic_order": "none"}, "notes_on_the_results": {"notes": ["Every transition is moved up by 0.80 eV, which makes the least direct gap 6.74 eV, as in HSE06. That is also its band gap.", "The transition across r²SCAN+rVV10's least direct gap, at Γ, is forbidden or nearly so: its Kane energy 2|p|²/m is under 0.01 eV. The first transition at that point whose mean Kane energy is 1 eV or more lies 0.24 eV higher.", "Some polarisation reaches 1 per μm at 7.00 eV, and at 7.20 eV all of them do, a spread of 0.20 eV. By axis, it is first reached at 7.00 eV across c and 7.20 eV along c.", "Up to 14 eV, the mean ε₂, smoothed by 0.1 eV, has a peak of 4.5 at 8.9 eV."]}, "run_times": {"this_property": ["HSE06 single point with band energies (18 atoms, 8 k-points, bands at 3 k-points): 18 s on 16 vCPUs (Intel Xeon).", "r²SCAN+rVV10 single point with independent-particle optics (18 atoms, 36 k-points, 18-point k-mesh for the optics, 208 bands, k·p interpolation between the k-points): 1.9 min on 4 vCPUs (Intel Xeon).", "r²SCAN+rVV10 single point with independent-particle optics (18 atoms, 36 k-points, 1 k-point for the optics, 90 empty bands): 42 s on 4 vCPUs (Intel Xeon).", "Together these used 15 vCPU-minutes."]}}